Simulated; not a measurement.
{"formula": "Sm2O2S", "space_group": "P-3m1", "property": "band gap", "method": {"name": "HSE06, without phonons or spin–orbit coupling", "program": "our DFT code", "known_error": "In our tests on six semiconductors with 4f electrons in the core, HSE06's gap was narrower than the measured one, mostly an edge of absorption, by 0.35 eV on average and by up to 0.6."}, "notes": ["Real 4f levels can lie within the gap, and absorb light below it.", "The remaining notes are on the crystal's structure and ground state.", "Sm is calculated as trivalent, with its 4f electrons held in the core, so their moment and levels are left out. Its PAW file is pslibrary's, regenerated with an added f projector that was set by agreement with VASP."], "values": {"band_gap_eV": 3.98, "gap_type": "indirect", "valence_top_at": "A", "conduction_bottom_at": "K", "least_direct_gap_eV": 4.45, "least_direct_gap_at": "Γ"}, "structure": {"cell": {"a": 3.9, "c": 6.737}, "sites": [["Sm", "2d", "1/3", "2/3", 0.2816], ["O", "2d", "1/3", "2/3", 0.6289], ["S", "1a", 0, 0, 0]], "relaxed_in": "r²SCAN", "starting_structure": "a measured one from the Crystallography Open Database"}, "ground_state": {"method": "r²SCAN", "program": "our DFT code", "energy_above_hull_meV_per_atom": 0, "band_gap_eV": 3.25, "magnetic_order_without_4f_moments": "none"}, "run_times": {"this_property": ["Our DFT code, HSE06 single point with band energies (5 atoms, 75 k-points, bands at 3 k-points): 16 s on 16 vCPUs (AMD EPYC)."]}}